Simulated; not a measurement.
{"title": "First ligand exchange, on hydroxylated anatase TiO₂(001), with 4.7 terminal OH per nm²: Sn(NMe₂)₄ binds at O–H and loses NMe₂ as HNMe₂", "sort": "first ligand exchange", "process": "Steps of this sort occur in a precursor's half-cycle of atomic layer deposition. These molecules and this surface are one of many combinations that were calculated for comparison, and need not be a working process.", "equation": "O–H* + Sn(NMe₂)₄ → O–Sn(NMe₂)₃* + HNMe₂", "notation": "A star marks what is bound to the surface. NMe₂ is dimethylamido.", "surface": "hydroxylated anatase TiO₂(001), with 4.7 terminal OH per nm²", "molecules": ["Sn(NMe₂)₄, tetrakis(dimethylamido)tin (TDMASn)", "HNMe₂, dimethylamine"], "series": [{"series": "on several surfaces: Sn(NMe₂)₄ binds at X–H and loses NMe₂ as HNMe₂", "what_changes": "the surface", "here": "hydroxylated anatase TiO₂(001), with 4.7 terminal OH per nm²"}, {"series": "on hydroxylated anatase TiO₂(001), with 4.7 terminal OH per nm²: M(NMe₂)₄ binds at O–H and loses NMe₂ as HNMe₂", "what_changes": "the central atom M", "here": "Sn"}], "method": {"slab": "The slab was cut from the bulk crystal, with 4 trilayers, of which the lowest 2 are held. Split water has opened every third row of its Ti–O–Ti bridges, at places that were sought with the learned potential PET-MAD and ranked in r²SCAN+rVV10. Its back has the same ending, which is held too. The cell has r²SCAN+rVV10's own lattice constants. The spacing of the opened rows is this cell's, and the slab leaves out the real clean face's reconstruction. One OH in six gives no hydrogen bond. For this record DFT relaxed all but the 63 held atoms of the slab's 126 (Ti₃₆H₁₂O₇₈), in a periodic cell of 11.33 by 11.33 Å at 90° (1.28 nm²) that is 32.5 Å high.", "dft": "Plane-wave PAW DFT in our DFT code, with a cutoff of 540 eV (around which the plane waves fade out), a 2×2 mesh of k-points shifted from Γ by 0.5 and 0.5 of a step, Gaussian smearing of 0.01 eV and a dipole correction. Each gas is one molecule in a box, at the same cutoff. Structures were converged on r²SCAN+rVV10's own forces, to 0.03 eV/Å unless a doubt says otherwise, by our optimiser, in which a learned potential only chooses the next point. Each energy is then a single point with a search for lower electronic states, magnetic ones included. The values in HSE06-D3(BJ), rev-vdW-DF2, RPBE and ωB97M-V are such single points on r²SCAN+rVV10's structures, and not those methods' own minima or saddles. RPBE has no dispersion term, so can put a state that dispersion binds, as it does a large adsorbed molecule, far too high.", "search": "Paths were searched with the potential PET-MAD (PET-MAD-S 1.6, learned from r²SCAN without spin), with D3(BJ) added. From 26 choices of reacting atoms it relaxed 224 poses with the bonds half made, tried to climb from 33 of them to saddles, and drove the bonds from 20 other starts, and found 12 paths, repeats included. The choices were of these sorts: at an OH bonded to one Ti, with that group's own hydrogen; at an OH bonded to one Ti, with the proton of a neighbour, an OH bonded to one Ti; at an OH bonded to one Ti, with that group's own hydrogen, from a start that also touches an OH bonded to one Ti; at an OH bonded to one Ti, with that group's own hydrogen, from a start that also touches an O atom bonded to three Ti. A second learned potential made 182 further searches for saddles and relaxed 200 poses of the adsorbed gas. The path that is given began as the second potential's proposal. 3 of the lowest paths were then tried in DFT. The record gives one that runs downhill from the gas if there is one, and otherwise the lowest, preferring those without side reactions. Each saddle has a negative curvature in DFT, and was followed down on both sides. A lower path, or another reaction altogether, may exist. Any barrier between the gas and the path's start wasn't searched for in DFT.", "zero_point_terms": "They are harmonic, from the vibrations of 21 atoms at and around the reacting bonds, with all the others held. Each is for r²SCAN+rVV10's own states, and needn't suit a method whose value is between others. None is given for a value whose free molecule isn't wholly among those atoms.", "warnings": "The optimiser's points go through the program's interface for dynamics, which can warn of a trajectory's energy whenever the search jumps to an unrelated structure. A real change of electronic state at a given structure shows against its single point, and is then listed as a doubt."}, "known_errors": ["This sort of step missed our check against measurements. Against 4 measured apparent activation energies, of silanes with silica's OH and of water with Al–CH₃, with zero-point terms added, r²SCAN+rVV10 was off by 0.27 eV on average (31% of their mean size), and too low in 2. On the same structures the error was 0.26 eV (30%) in HSE06-D3(BJ), 0.28 eV (33%) in rev-vdW-DF2, 0.48 eV (56%) in RPBE. Of 5 differences over 0.3 eV between those cases, r²SCAN+rVV10 had the right sign in 3, and was off by 0.45 eV (55%) on average. One reference was measured in supercritical CO₂, and one is our slope through two measured rates. No barrier of a metal precursor, or on a nitride, was checked. As a rough test of energies, one molecule's ligand exchanges in r²SCAN+rVV10 released this share of a whole cycle's measured heat, which includes the film's condensation: 72% for Al₂O₃.", "In 97 random steps of this kind, searched with one potential, a second search with twice the tries found a path more than 0.1 eV lower, or one with no barrier, in 16, where barriers averaged 0.9 eV. Three slower ones hadn't ended, and neither search can find a mechanism that wasn't among its routes.", "On our structures, mostly of non-metals, VASP's single points repeated 133 of r²SCAN+rVV10's barriers to 0.008 eV on average (1% of their mean size), and 159 reaction energies to 0.012 eV (1%). A finer k-mesh moved such values by under 0.01 eV on average (under 1%), and by 0.17 eV at most.", "Energies are electronic ones, extrapolated to no smearing, with no zero-point, thermal or entropy terms and no spin–orbit coupling. They hold for this slab and coverage, and the slab's size wasn't varied for this case."], "doubts": ["Some of these results are doubtful; see the notes after them."], "reacting_bonds": {"site_and_mechanism": "at an OH bonded to one Ti, with the proton of a neighbour, an OH bonded to one Ti", "bonds_to_form": ["H125–N138", "Sn127–O119"], "bonds_to_break": ["O118–H125"], "pairs_that_the_search_drew_together": ["H122–O118"], "bonds_free_to_break_or_stay": ["Sn127–N138", "O119–H122"]}, "outcome": "One saddle was found on the path. The path's largest rise is from the path's end to the products apart.", "values": [{"quantity": "barrier, for a later part of the step", "definition": "The energy of the saddle less that of the path's start.", "eV": {"r²SCAN+rVV10": 0.09, "HSE06-D3(BJ)": 0.14, "rev-vdW-DF2": 0.1, "RPBE": 0.18, "ωB97M-V": 0.16}, "agreement": "The slab's 4 methods with dispersion span 0.07 eV.", "zero_point_term_to_add_eV": {"r²SCAN+rVV10": -0.08}}, {"quantity": "saddle's energy from the gas, for a later part of the step", "definition": "The energy of the saddle less that of the reactants apart. It's negative where the saddle lies below the gas's level.", "eV": {"r²SCAN+rVV10": -1.65, "HSE06-D3(BJ)": -1.62, "rev-vdW-DF2": -1.48, "RPBE": 0.19, "ωB97M-V": -1.47}, "agreement": "The slab's 4 methods with dispersion agree on the sign, and span 0.18 eV, or 11% of r²SCAN+rVV10's value. RPBE, without dispersion, has the opposite sign to r²SCAN+rVV10."}, {"quantity": "reverse barrier, for a part of the step, with further reactions", "definition": "The energy of the saddle less that of the path's end. It isn't that of the equation as written, since other bonds have changed too (in the path's end, H126–N147 formed).", "eV": {"r²SCAN+rVV10": 0.62, "HSE06-D3(BJ)": 0.5, "rev-vdW-DF2": 0.43, "RPBE": 0.08, "ωB97M-V": 0.69}, "agreement": "The slab's 4 methods with dispersion span 0.26 eV, or 42% of r²SCAN+rVV10's value.", "zero_point_term_to_add_eV": {"r²SCAN+rVV10": -0.18}}, {"quantity": "largest rise, with further reactions", "definition": "Each method's own largest rise from one state to a later one, between the reactants and the products, among the states that it calculated. In r²SCAN+rVV10 it's from the path's end to the products apart. It isn't that of the equation as written, since other bonds have changed too (in the surface after the step, H126–N147 formed; in the path's end, H126–N147 formed).", "eV": {"r²SCAN+rVV10": 0.52, "HSE06-D3(BJ)": 0.3, "rev-vdW-DF2": 0.34, "RPBE": 0.19, "ωB97M-V": 0.47}, "agreement": "The slab's 4 methods with dispersion span 0.22 eV, or 42% of r²SCAN+rVV10's value.", "zero_point_term_to_add_eV": {"r²SCAN+rVV10": -0.13}}, {"quantity": "reaction energy, with further reactions", "definition": "The energy of the products apart less that of the reactants apart. It's negative where the step releases energy. The surface after was relaxed from this path's end, and may not be in its lowest form. It isn't that of the equation as written, since other bonds have changed too (in the surface after the step, H126–N147 formed).", "eV": {"r²SCAN+rVV10": -1.76, "HSE06-D3(BJ)": -1.82, "rev-vdW-DF2": -1.57, "RPBE": -0.68, "ωB97M-V": -1.68}, "agreement": "The slab's 4 methods with dispersion agree on the sign, and span 0.25 eV, or 14% of r²SCAN+rVV10's value. RPBE, without dispersion, has the same sign as r²SCAN+rVV10."}, {"quantity": "reaction energy before anything leaves, with further reactions", "definition": "The energy of the path's end less that of the reactants apart. It isn't that of the equation as written, since other bonds have changed too (in the path's end, H126–N147 formed).", "eV": {"r²SCAN+rVV10": -2.27, "HSE06-D3(BJ)": -2.12, "rev-vdW-DF2": -1.91, "RPBE": 0.1, "ωB97M-V": -2.16}, "agreement": "The slab's 4 methods with dispersion agree on the sign, and span 0.36 eV, or 16% of r²SCAN+rVV10's value. RPBE, without dispersion, has the opposite sign to r²SCAN+rVV10."}, {"quantity": "desorption energy of what leaves, with further reactions", "definition": "The energy of the products apart less that of the path's end. It includes the surface's relaxation afterwards, and no barrier to it was searched for. It isn't that of the equation as written, since other bonds have changed too (in the surface after the step, H126–N147 formed; in the path's end, H126–N147 formed).", "eV": {"r²SCAN+rVV10": 0.52, "HSE06-D3(BJ)": 0.3, "rev-vdW-DF2": 0.34, "RPBE": -0.79, "ωB97M-V": 0.47}, "agreement": "The slab's 4 methods with dispersion agree on the sign, and span 0.22 eV, or 42% of r²SCAN+rVV10's value. RPBE, without dispersion, has the opposite sign to r²SCAN+rVV10.", "zero_point_term_to_add_eV": {"r²SCAN+rVV10": -0.13}}], "notes": ["In the potential, 2 of the 12 paths that were found reached the product with no saddle.", "No rate is given, since the barrier or the vibrations that were calculated don't support one."], "states": {"about": "All of these are r²SCAN+rVV10's, unless a key names another method. An atom's number is its place in the cell, and a bonded neighbour is any atom within about 1.3 times the sum of the covalent radii, which at a saddle can be a mere contact. Energies count from the surface before the step, with any arriving gas far away. An imaginary wavenumber is from DFT's curvature along a direction that the optimiser's model gave, so its size is a lower limit. Stiff vibrations are the harmonic ones above 1300 cm⁻¹, of the atoms around the reacting bonds alone. A slab's gap and edges are those of the whole thin slab at its k-points, surface states and underside included, so they aren't the material's own. Those points omit Γ, so they can overstate even the slab's gap, and serve only to compare states. Where a molecule has no bound empty level, its LUMO is a state of its box. The dipole is the whole cell's, and is positive where its positive end is on top.", "in_order": [{"state": "the surface before the step", "is": "a minimum", "lengths_Å": {"O118–H125": 0.97, "H122–O118": 1.6, "O119–H122": 0.99}, "stiff_vibrations_per_cm": [3110, 3616, 3819], "bonded_neighbours_Å": {"O118": "H125 0.97, Ti104 1.84", "O119": "H122 0.99, Ti108 1.75", "H122": "O119 0.99", "H125": "O118 0.97"}, "bader_charges_e": {"O118": -1.18, "O119": -1.13, "H122": 0.65, "H125": 0.62}, "gap_eV": {"r²SCAN+rVV10": 3.1, "HSE06-D3(BJ)": 4.25}, "band_edges_from_the_vacuum_eV": {"r²SCAN+rVV10": {"highest_filled": -8.0, "lowest_empty": -4.9}, "HSE06-D3(BJ)": {"highest_filled": -8.79, "lowest_empty": -4.54}}, "dipole_e_Å": 0.01}, {"state": "the arriving gas", "is": "a molecule of SnC₈H₂₄N₄", "lengths_Å": {"Sn127–N138": 2.03}, "bonded_neighbours_Å": {"Sn127": "N129 2.03, N147 2.03, N156 2.03, N138 2.03", "N138": "C139 1.45, C137 1.45, Sn127 2.03"}, "bader_charges_e": {"Sn127": 2.14, "N138": -1.23}, "homo_lumo_gap_eV": {"r²SCAN+rVV10": 3.89, "HSE06-D3(BJ)": 4.82}}, {"state": "the path's start", "is": "a minimum", "energy_eV": -1.74, "lengths_Å": {"H125–N138": 1.04, "Sn127–O119": 3.37, "O118–H125": 1.69, "H122–O118": 1.5, "Sn127–N138": 2.19, "O119–H122": 1.02}, "bonded_neighbours_Å": {"O118": "Ti104 1.70", "O119": "H122 1.02, Ti108 1.79", "H122": "O119 1.02", "H125": "N138 1.04", "Sn127": "N156 2.01, N129 2.05, N147 2.05, N138 2.19", "N138": "H125 1.04, C137 1.48, C139 1.48, Sn127 2.19"}, "bader_charges_e": {"O118": -1.1, "O119": -1.18, "H122": 0.64, "H125": 0.5, "Sn127": 2.11, "N138": -1.17, "sum over the atoms from the gas": 0.43}, "gap_eV": {"r²SCAN+rVV10": 1.95, "HSE06-D3(BJ)": 2.97}, "dipole_e_Å": 1.32}, {"state": "the saddle", "is": "a saddle", "energy_eV": -1.65, "lengths_Å": {"H125–N138": 1.03, "Sn127–O119": 3.26, "O118–H125": 1.81, "H122–O118": 1.13, "Sn127–N138": 2.2, "O119–H122": 1.27}, "angles_deg": {"O118–H125–N138": 147, "Sn127–N138–H125": 103, "N138–Sn127–O119": 64, "H122–O119–Sn127": 74}, "imaginary_wavenumber_per_cm": 353, "bonded_neighbours_Å": {"O118": "H122 1.13, Ti104 1.76", "O119": "Ti108 1.73", "H122": "O118 1.13", "H125": "N138 1.03", "Sn127": "N156 2.01, N129 2.05, N147 2.05, N138 2.20", "N138": "H125 1.03, C137 1.48, C139 1.48, Sn127 2.20"}, "bader_charges_e": {"O118": -1.17, "O119": -1.11, "H122": 0.64, "H125": 0.49, "Sn127": 2.12, "N138": -1.15}, "gap_eV": {"r²SCAN+rVV10": 1.93, "HSE06-D3(BJ)": 2.95}, "dipole_e_Å": 1.31}, {"state": "the path's end", "is": "a minimum", "energy_eV": -2.27, "lengths_Å": {"H125–N138": 1.02, "Sn127–O119": 2.07, "O118–H125": 3.19, "H122–O118": 0.99, "Sn127–N138": 2.29, "O119–H122": 1.59}, "bonded_neighbours_Å": {"O118": "H122 0.99, Ti104 1.78", "O119": "Ti108 1.83, Sn127 2.07", "H122": "O118 0.99", "H125": "N138 1.02", "Sn127": "N156 2.03, N129 2.08, N147 2.25, N138 2.29, O119 2.07", "N138": "H125 1.02, C139 1.48, C137 1.48, Sn127 2.29"}, "bader_charges_e": {"O118": -1.19, "O119": -1.22, "H122": 0.63, "H125": 0.42, "Sn127": 2.24, "N138": -1.11}, "gap_eV": {"r²SCAN+rVV10": 1.71, "HSE06-D3(BJ)": 2.75}, "dipole_e_Å": 1.27, "other_bonds_since_the_reactants": "H126–N147 formed, and O123–H126 parted"}, {"state": "the surface after the step", "is": "a minimum", "lengths_Å": {"Sn127–O119": 1.96, "H122–O118": 0.99, "O119–H122": 1.61}, "stiff_vibrations_per_cm": [1484, 2797, 3185], "bonded_neighbours_Å": {"O118": "H122 0.99, Ti104 1.79", "O119": "Ti108 1.83, Sn127 1.96", "H122": "O118 0.99", "Sn127": "O119 1.96, N129 2.00, N156 2.02, N147 2.19"}, "bader_charges_e": {"O118": -1.18, "O119": -1.21, "H122": 0.63, "Sn127": 2.22}, "gap_eV": {"r²SCAN+rVV10": 1.79, "HSE06-D3(BJ)": 2.83}, "band_edges_from_the_vacuum_eV": {"r²SCAN+rVV10": {"highest_filled": -5.06, "lowest_empty": -3.26}, "HSE06-D3(BJ)": {"highest_filled": -5.73, "lowest_empty": -2.9}}, "dipole_e_Å": 1.16, "other_bonds_since_the_reactants": "H126–N147 formed, and O123–H126 parted"}, {"state": "the leaving gas", "is": "a molecule of C₂H₇N", "lengths_Å": {"H125–N138": 1.01}, "bonded_neighbours_Å": {"H125": "N138 1.01", "N138": "H125 1.01, C137 1.45, C139 1.45"}, "bader_charges_e": {"H125": 0.34, "N138": -1.03}, "homo_lumo_gap_eV": {"r²SCAN+rVV10": 5.15, "HSE06-D3(BJ)": 5.61}}]}, "structures": {"about": "Positions in Å of the reacting groups and the atoms that hold them, with the vacuum along +z. The slab is periodic in its plane, so two bonded atoms may be printed a cell apart. The minima and saddles are r²SCAN+rVV10's.", "the path's start": "Ti104 7.54 1.32 15.52; Ti108 7.56 6.02 15.56; O118 7.59 2.43 16.82; O119 7.60 4.93 16.98; H122 7.67 3.93 16.82; H125 6.54 2.90 18.06; H126 10.40 2.55 17.53; Sn127 8.25 3.48 19.95; C128 6.79 3.33 22.63; N129 7.78 2.70 21.78; C130 8.86 2.14 22.57; H131 7.20 4.15 23.24; H132 6.37 2.59 23.32; H133 5.96 3.74 22.05; H134 9.55 1.57 21.95; H135 8.44 1.45 23.32; H136 9.44 2.90 23.12; C137 5.40 4.24 19.18; N138 6.29 3.07 19.06; C139 5.66 1.82 19.54; H140 5.84 5.08 18.64; H141 5.26 4.51 20.23; H142 4.43 4.01 18.74; H143 4.72 1.68 18.99; H144 6.32 0.98 19.33; H145 5.48 1.87 20.61; C146 11.09 2.67 19.82; N147 9.80 2.39 19.17; C148 9.54 0.94 19.07; H149 11.88 2.25 19.20; H150 11.25 3.75 19.89; H151 11.18 2.23 20.82; H152 10.37 0.48 18.53; H153 8.64 0.77 18.48; H154 9.44 0.45 20.04; C155 7.80 6.34 20.75; N156 8.75 5.42 20.13; C157 9.55 6.09 19.11; H158 7.22 5.84 21.53; H159 7.11 6.79 20.03; H160 8.36 7.15 21.23; H161 10.18 5.38 18.56; H162 10.21 6.82 19.60; H163 8.93 6.62 18.37", "the saddle": "Ti104 7.54 1.36 15.49; Ti108 7.56 6.02 15.59; O118 7.60 2.53 16.80; O119 7.61 4.91 16.91; H122 7.66 3.66 16.77; H125 6.40 3.08 18.04; H126 10.39 2.63 17.50; Sn127 8.21 3.66 19.86; C128 6.77 3.57 22.56; N129 7.74 2.91 21.71; C130 8.82 2.35 22.51; H131 7.20 4.37 23.18; H132 6.33 2.83 23.26; H133 5.95 3.99 21.99; H134 9.49 1.75 21.89; H135 8.39 1.68 23.26; H136 9.41 3.11 23.04; C137 5.36 4.47 19.15; N138 6.21 3.27 19.03; C139 5.56 2.05 19.57; H140 5.83 5.28 18.59; H141 5.25 4.76 20.20; H142 4.38 4.28 18.72; H143 4.61 1.92 19.05; H144 6.19 1.19 19.36; H145 5.42 2.14 20.64; C146 11.04 2.83 19.78; N147 9.75 2.53 19.13; C148 9.49 1.09 19.07; H149 11.84 2.39 19.18; H150 11.20 3.91 19.81; H151 11.11 2.44 20.80; H152 10.32 0.60 18.54; H153 8.58 0.90 18.50; H154 9.41 0.62 20.06; C155 7.81 6.52 20.67; N156 8.74 5.60 20.03; C157 9.52 6.25 18.99; H158 7.23 6.03 21.45; H159 7.12 6.99 19.96; H160 8.39 7.32 21.15; H161 10.14 5.54 18.45; H162 10.19 6.99 19.47; H163 8.89 6.78 18.26", "the path's end": "Ti104 7.53 1.33 15.45; Ti108 7.57 6.00 15.61; O118 7.47 2.50 16.80; O119 7.69 5.03 17.15; H122 7.52 3.49 16.79; H125 5.52 4.78 17.85; H126 9.63 3.54 17.85; Sn127 7.79 4.92 19.22; C128 6.60 5.06 21.95; N129 7.29 4.13 21.07; C130 8.22 3.37 21.88; H131 7.29 5.68 22.54; H132 5.98 4.50 22.67; H133 5.94 5.73 21.40; H134 8.70 2.58 21.32; H135 7.67 2.88 22.70; H136 9.00 3.99 22.36; C137 5.09 6.46 18.89; N138 5.53 5.05 18.84; C139 4.61 4.13 19.54; H140 5.74 7.06 18.24; H141 5.16 6.84 19.91; H142 4.07 6.55 18.53; H143 3.60 4.29 19.15; H144 4.91 3.11 19.35; H145 4.63 4.33 20.61; C146 10.70 3.83 19.54; N147 9.44 3.44 18.85; C148 9.19 1.97 19.04; H149 11.50 3.18 19.20; H150 10.95 4.86 19.30; H151 10.56 3.73 20.62; H152 9.63 1.44 18.20; H153 8.12 1.76 19.08; H154 9.67 1.65 19.96; C155 8.07 7.76 20.33; N156 8.72 6.67 19.63; C157 9.65 7.18 18.63; H158 7.38 7.40 21.09; H159 7.53 8.43 19.65; H160 8.83 8.36 20.84; H161 10.08 6.37 18.04; H162 10.48 7.70 19.12; H163 9.18 7.88 17.93"}, "notes_on_the_results": {"doubts": ["At the path's start O118–H125 parted already. No saddle was located for that, and one may lie higher.", "By the path's end, H126–N147 formed, and O123–H126 parted too. The equation doesn't show that, and the energies include it.", "One of the potential's lowest adsorbed complexes reacted as DFT relaxed it, by this step or another, so there may be a way with no barrier, or a deeper well before the saddle."]}, "run_times": ["search for the step's paths with the learned potential PET-MAD and D3(BJ) (163 atoms): 5,465 s on 16 vCPUs (Intel Xeon).", "first guesses at the step's saddles with the learned potential PET-MAD and D3(BJ) (163 atoms): 687 s on 16 vCPUs (Intel Xeon).", "searches for saddles and their ends with a learned potential, and not DFT, 3 runs (163 atoms): 34 to 619 s each on one shared H100.", "turning groups about their bonds, with no energies: 3 s on 4 vCPUs (AMD EPYC).", "relaxations with a learned potential, and not DFT, 2 runs (153 to 163 atoms): 48 to 63 s each on one shared H100.", "checks of the proposed structures with the learned potential PET-MAD and D3(BJ), 2 runs (163 atoms): 138 to 547 s each on 8 vCPUs (AMD EPYC).", "r²SCAN+rVV10 relaxation in our DFT code, with the learned potential PET-MAD choosing the steps, 11 runs (126 to 163 atoms): 84 to 1,482 s each on 16 vCPUs (AMD EPYC, Intel Xeon).", "r²SCAN+rVV10 single point in our DFT code, with a search for lower electronic states, 14 runs (126 to 163 atoms): 269 to 1,194 s each on 16 vCPUs (AMD EPYC, Intel Xeon, Intel Xeon 6975P-C, Intel Xeon Platinum 8488C).", "r²SCAN+rVV10 relaxation of a molecule in our DFT code, with the learned potential PET-MAD choosing the steps (37 atoms): 37 s on 16 vCPUs (AMD EPYC).", "r²SCAN+rVV10 single point of a molecule in our DFT code, with a search for lower electronic states (37 atoms): 30 s on 16 vCPUs (AMD EPYC).", "r²SCAN+rVV10 search for saddles and their ends in our DFT code, with the learned potential PET-MAD choosing the steps (163 atoms): 14,228 s on 16 vCPUs (AMD EPYC).", "search for the lowest product with the learned potential PET-MAD and D3(BJ) (163 atoms): 1,174 s on 16 vCPUs (AMD EPYC).", "relaxations with the learned potential PET-MAD and D3(BJ) (153 atoms): 250 s on 16 vCPUs (Intel Xeon).", "r²SCAN+rVV10 relaxation of a molecule in our DFT code, with the learned potential PET-MAD choosing the steps, 2 runs (10 atoms): 29 to 39 s each on 8 vCPUs (AMD EPYC).", "r²SCAN+rVV10 single point of a molecule in our DFT code, with a search for lower electronic states, 2 runs (10 atoms): 22 to 44 s each on 8 vCPUs (AMD EPYC).", "rev-vdW-DF2 single point of a molecule in our DFT code, with a search for lower electronic states (37 atoms): 29 s on 16 vCPUs (AMD EPYC).", "RPBE single point of a molecule in our DFT code, with a search for lower electronic states (37 atoms): 18 s on 16 vCPUs (AMD EPYC).", "HSE06-D3(BJ) single point of a molecule in our DFT code, with a search for lower electronic states (37 atoms): 10 s on one H200.", "ωB97M-V single point of a molecule in our DFT code, with a search for lower electronic states (37 atoms): 23 s on one H200.", "rev-vdW-DF2 single point of a molecule in our DFT code, with a search for lower electronic states (10 atoms): 16 s on 8 vCPUs (AMD EPYC).", "RPBE single point of a molecule in our DFT code, with a search for lower electronic states (10 atoms): 7 s on 8 vCPUs (AMD EPYC).", "HSE06-D3(BJ) single point of a molecule in our DFT code, with a search for lower electronic states (10 atoms): 19 s on 8 vCPUs (AMD EPYC).", "ωB97M-V single point of a molecule in our DFT code, with a search for lower electronic states (10 atoms): 49 s on 8 vCPUs (AMD EPYC).", "rev-vdW-DF2 single point in our DFT code, with a search for lower electronic states (126 atoms): 136 s on 16 vCPUs (AMD EPYC).", "RPBE single point in our DFT code, with a search for lower electronic states (126 atoms): 183 s on 16 vCPUs (AMD EPYC).", "HSE06-D3(BJ) single point in our DFT code, with a search for lower electronic states (126 atoms): 34 s on one H200.", "ωB97M-V single point in our DFT code, with a search for lower electronic states (126 atoms): 102 s on one H100.", "rev-vdW-DF2 single points on 4 structures in our DFT code, with a search for lower electronic states (163 atoms): 1,536 s on 16 vCPUs (Intel Xeon).", "RPBE single points on 4 structures in our DFT code, with a search for lower electronic states (163 atoms): 1,242 s on 16 vCPUs (Intel Xeon).", "HSE06-D3(BJ) single points on 4 structures in our DFT code, with a search for lower electronic states (163 atoms): 193 s on one H100.", "ωB97M-V single points on 4 structures in our DFT code, with a search for lower electronic states (163 atoms): 524 s on one H100.", "r²SCAN+rVV10 force constants by finite differences in our DFT code, 6 runs (37 to 163 atoms): 574 to 6,268 s each on 16 vCPUs (AMD EPYC, Intel Xeon).", "r²SCAN+rVV10 force constants by finite differences in our DFT code (10 atoms): 170 s on 8 vCPUs (AMD EPYC)."]}